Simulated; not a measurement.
{"formula": "CaLa2ZrAs4", "space_group": "P2/m", "property": "optical response and colour of a metal", "method": {"name": "r²SCAN+rVV10", "program": "dft", "known_error": "In our tests on 21 metals, its reflectance near 633 nm missed the measured one by 4 percentage points in the median, but by 19 to 28 in copper, TiN and AuAl₂, and in an earlier test by 38 in VN."}, "notes": ["The spectrum is that of independent particles, without local fields or spin–orbit coupling. The free electrons' damping isn't calculated, but taken as 0.1 eV. The transitions between bands are smeared by 0.1 eV, and their lifetimes, which would smooth peaks and dips, are left out.", "A reflectance is a flat surface's at normal incidence, and the colour is that of its mirror reflection in daylight. They and ε are means over polarisations. The film is free-standing and has that mean ε, and the sunlight is AM1.5G. The sphere is far smaller than the wavelength, and a value for a range is a mean over photon energy. The dip is the lowest clear local minimum from 390 to 750 nm, and its place is only rough.", "r²SCAN+rVV10 misplaces the f levels of La, so the transitions from or to them are unreliable.", "The lowest plasmon is taken as the first energy at which ε₁ rises through zero with an ε₂ under 2, or under 5 if that zero is sharp. The strongest peak of energy loss can lie far higher. Over 8 eV ε₁ often grazes zero, so the plasmon can be many eV wide, and another zero could have counted. Its energy hasn't been tested against measurement."], "structure": {"cell": {"a": 7.186, "b": 4.182, "c": 7.292, "beta": 109.22}, "sites": [["Ca", "1a", 0, 0, 0], ["La", "1e", 0.5, 0.5, 0], ["La", "1g", 0.5, 0, 0.5], ["Zr", "1f", 0, 0.5, 0.5], ["As", "2m", 0.2257, 0, 0.7315], ["As", "2n", 0.2325, 0.5, 0.2591]], "relaxed_in": "r²SCAN+rVV10", "starting_structure": "a calculated one from the Alexandria database"}, "values": {"unscreened_plasma_energy_of_free_electrons_eV": 1.64, "least_unscreened_plasma_energy_over_polarisations_eV": 1.5, "polarisation_of_plasmon_and_onset": "in the direction in which the crystal conducts best", "lowest_plasmon_eV": 10.87, "interband_onset_eV": null, "reflectance_percent": {"450 nm": 36, "550 nm": 36, "633 nm": 39, "650 nm": 39}, "permittivity_at_633_nm": {"ε1": 7.7, "ε2": 12}, "dip_in_reflectance": {"wavelength_nm": 500, "reflectance_percent": 34}, "interband_ε2": {"0.5 eV": 5.3, "0.75 eV": 11, "1 eV": 13, "1.25 eV": 13, "1.5 eV": 12, "2 eV": 12, "3 eV": 9.5, "5 eV": 8.1}, "colour_CIELAB": {"L*": 67, "a*": 3, "b*": 2, "C*": 4}, "sunlight_absorbed_by_an_opaque_piece_percent": 61, "daylight_through_a_10_nm_film_percent": 39, "width_of_hyperbolic_range_eV": 0.0, "absorption_of_a_small_sphere_in_water_um2_per_um3": {"400 to 700 nm": 13, "700 to 1350 nm": 5.2}, "mean_interband_ε2_from_800_to_2500_nm": 11}, "ground_state": {"method": "r²SCAN+rVV10", "program": "dft", "energy_above_hull_meV_per_atom": 65, "magnetic_order": "none"}, "notes_on_the_results": {"notes": ["The free electrons' plasma energy is 1.64 eV (1.7 along b, 1.7 at 37° from a and 1.5 at 18° from c). The plasmon is given for light polarised in the direction in which the crystal conducts best. That polarisation's ε₁ first rises through zero at 0.44 eV, but with an ε₂ of 8.6 that is too damped to count as a plasmon. The lowest zero that is sharp, or has little loss, is the plasmon at 10.87 eV.", "Up to 8 eV, the mean ε₂ of the transitions between bands has local peaks of 13 at 1.2 eV and 11 at 3.9 eV. For light polarised in the direction in which the crystal conducts best, the ε₂ of the transitions between bands is already over 1 at 0.3 eV, the lowest energy that is looked at, so no onset is given. A clear window, in which it stays under 1 just above the plasmon, is looked for only where the plasmon lies under 5 eV.", "At 633 nm, depending on the polarisation, the reflectance runs from 36 to 41%, a contrast of 5 points.", "The absorption of a small sphere of it in water has no strong, clear peak between 0.5 and 5 eV, but rises to 49 μm² per μm³ by 5 eV. The sphere's plasmon needs ε₁ near −3.5 and a small ε₂.", "From 5.67 eV to 6.70 eV, ε₁ is negative for one polarisation and positive for another, and that is the widest of several such stretches. But to count as hyperbolic it has to be larger in size than ε₂ in both, and no such range is 0.05 eV wide. Within that stretch it comes nearest at 6.25 eV, where ε is −0.80 + 6.8i along b and 0.80 + 6.7i at 26° from c."]}, "run_times": {"this_property": ["r²SCAN+rVV10 single point with independent-particle optics (8 atoms, 288 k-points, 72-point k-mesh for the optics, 146 bands, k·p interpolation between the k-points): 29 s on 16 vCPUs (AMD EPYC)."]}}